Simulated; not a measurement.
{"formula": "BaAgAuSiTe4", "space_group": "C2", "property": "dielectric response", "method": {"name": "r²SCAN perturbation theory for the field, and r²SCAN+rVV10 finite displacements for the vibrations, at 0 K", "program": "dft", "known_error": "In our tests against measurements, in r²SCAN, electronic permittivities over 5, in transition metals' compounds, were typically 16% too high (12 crystals), and static ones under 20 in those compounds were 13% off (10, mostly measured at room temperature)."}, "notes": ["The indices and the reflectance, at normal incidence, hold well below the gap and above the vibrations, and the polarisability is by Clausius and Mossotti's relation. A single permittivity is a mean over directions, and the single index and the reflectance follow from the mean electronic permittivity. The principal indices are listed lowest first, and the birefringence is their spread.", "Tensors have x along a and y in the plane of a and b, and a Born tensor is that of the atom at its site's listed position, with a row for each direction of the field. An element's sites are numbered in the structure's order.", "The listed frequencies are harmonic, at Γ and transverse, with each degenerate set given once. Stability away from Γ wasn't calculated.", "The static permittivity is for a cell that keeps its shape, so it leaves out any part from a piezoelectric strain.", "The values leave out spin–orbit coupling.", "The remaining notes are on the crystal's structure and ground state.", "r²SCAN+rVV10 puts Cu's and Ag's filled d levels too high, so such a compound's gap is typically 0.6 to 1.1 eV too narrow, and can close."], "caution": "Some of these results are doubtful; see the notes after them.", "values": {"static_permittivity": 16.9, "electronic_permittivity": 10.1, "ionic_permittivity": 6.81, "refractive_index": 3.18, "principal_refractive_indices": [3.012, 3.174, 3.358], "birefringence": 0.346, "reflectance_below_the_gap": 0.273, "electronic_polarisability_Å3_per_formula_unit": 46.0, "static_permittivity_tensor": [[22.5, 0, 1.9], [0, 12.0, 0], [1.9, 0, 16.3]], "electronic_permittivity_tensor": [[10.4, 0, -0.5], [0, 9.07, 0], [-0.5, 0, 10.9]], "born_charges_e": [{"site": "Ag", "mean": 1.17, "tensor": [[1.29, 0, -0.19], [0, 1.01, 0], [0.05, 0, 1.2]]}, {"site": "Ba", "mean": 2.79, "tensor": [[2.73, 0, 0.42], [0, 3.05, 0], [0.43, 0, 2.59]]}, {"site": "Au", "mean": 0.59, "tensor": [[1.05, 0, -0.14], [0, -0.24, 0], [0.12, 0, 0.97]]}, {"site": "Si", "mean": 2.22, "tensor": [[2.25, 0, -0.81], [0, 2.34, 0], [-0.29, 0, 2.08]]}, {"site": "Te1", "mean": -1.58, "tensor": [[-1.42, -0.05, 0.34], [-0.11, -1.28, 0.17], [-0.34, -0.09, -2.04]]}, {"site": "Te2", "mean": -1.81, "tensor": [[-2.24, 0.06, 0.02], [0.11, -1.8, 0.26], [0.18, -0.06, -1.38]]}], "infrared_active_frequencies_cm-1": [9, 21, 26, 35, 45, 71, 78, 84, 88, 88, 99, 102, 104, 121, 137, 148, 166, 176, 330, 345, 359], "permittivity_that_each_adds": [0.9, 1.97, 0.49, 0.05, 1.07, 0.08, 0.4, 0.03, 0.0, 0.44, 0.46, 0.03, 0.01, 0.34, 0.01, 0.0, 0.09, 0.05, 0.16, 0.12, 0.09], "other_optical_frequencies_cm-1": [], "highest_polar_longitudinal_frequency_cm-1": 364}, "structure": {"cell": {"a": 10.66, "b": 8.776, "c": 7.334, "beta": 131.82}, "sites": [["Ag", "2a", 0, 0, 0], ["Ba", "2b", 0, 0.6621, 0.5], ["Au", "2a", 0, 0.3273, 0], ["Si", "2b", 0, 0.1592, 0.5], ["Te", "4c", 0.1858, 0.3233, 0.8836], ["Te", "4c", 0.1899, -0.0048, 0.494]], "relaxed_in": "r²SCAN+rVV10", "starting_structure": "a calculated one from the Open Quantum Materials Database"}, "ground_state": {"method": "r²SCAN+rVV10", "program": "dft", "energy_above_hull_meV_per_atom": 33, "magnetic_order": "none"}, "notes_on_the_results": {"notes": ["The least direct gap is only 0.32 eV in r²SCAN+rVV10, whose gaps are usually too narrow, so the electronic permittivity and the figures that grow with it may be too large. In our tests r²SCAN's ε∞ was 7% above measurement in GaAs, but 29% in Cu₂O, whose band edge has d states.", "Of the 6.81 that the ions add to the mean permittivity, 1.97 comes from the vibration at 21 cm⁻¹ (kinetic energy 49% Ag and 37% Au), 1.07 from that at 45 cm⁻¹ (39% Te, 37% Au, 11% Ba and 11% Ag) and 0.90 from that at 9 cm⁻¹ (34% Ag, 29% Te, 20% Ba and 17% Au). The polar vibrations' mean frequency, weighted by what each adds and taken over inverse squares, is 20 cm⁻¹.", "The lowest optical vibration's kinetic energy is 34% Ag, 29% Te, 20% Ba and 17% Au, and the highest one's 88% Si and 12% Te.", "The lowest frequency is too near zero to tell whether the crystal would distort, since for such a vibration a real one under 20 cm⁻¹ can't be told from an imaginary one.", "The stiffness against its softest strain is too small, or too uncertain, to tell whether the structure is mechanically stable.", "With so narrow a gap the electronic permittivity can be far off."]}, "run_times": {"this_property": ["r²SCAN+rVV10 finite-difference Γ-point phonons with their ground state, 2 runs (8 atoms): 3.9 min (180 k-points) and 15 min (648 k-points) on 16 vCPUs (AMD EPYC).", "r²SCAN DFPT permittivity and Born charges with their ground state (8 atoms, 180 k-points, 9×9×9 k-mesh for the density and further k-points of its own for the field's response): 2.4 min on 16 vCPUs (AMD EPYC).", "Together these used 5.7 vCPU-hours."]}}